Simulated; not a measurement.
{"formula": "CoRh3Ir4", "space_group": "C2/m", "property": "Bader charges", "method": {"name": "r²SCAN, with Bader's analysis of the density", "program": "our DFT code", "known_error": "In our tests on over 100 crystals, our DFT code's and VASP's mean charges of an element differed by 0.01 e in the median, and by about 0.3 e at most, in perchlorates, where our DFT code's match a calculation with all the electrons."}, "notes": ["Sites are numbered by element in the order of the structure's list, and are given only where an element's atoms differ by 0.05 e or more.", "A Bader charge is not an oxidation state: in a salt it's usually smaller, and in an alloy it also counts how the atoms share the space.", "Our own script averages the atoms' charges, and gives any maximum of the density on a bond between two like atoms of a non-metal or metalloid to those atoms.", "Electrons between the atoms, as in an electride, count as an atom's unless the density has a maximum there.", "The values leave out spin–orbit coupling.", "The remaining notes are on the crystal's structure and ground state.", "r²SCAN puts the magnetic metals Cr, Fe and Co too low in energy beside many of their compounds, so one that has been made can seem unstable, most of all where that element is among its competing phases.", "r²SCAN can give a metal moments that are too large, or that the real one lacks, and can choose the wrong order."], "values": {"mean_charges_e": {"Co": 0.54, "Rh": 0.04, "Ir": -0.17}, "charges_of_unlike_sites_e": {"Rh1": -0.05, "Rh2": 0.09}, "mean_basin_volumes_Å3": {"Co": 9.9, "Rh": 13.3, "Ir": 14.9}}, "structure": {"cell": {"a": 17.572, "b": 2.691, "c": 4.653, "beta": 94.96}, "sites": [["Co", "2a", 0, 0, 0], ["Rh", "2d", 0, 0.5, 0.5], ["Rh", "4i", 0.2494, 0, 0.7497], ["Ir", "4i", 0.1236, 0, 0.3728], ["Ir", "4i", 0.3775, 0, 0.1233]], "relaxed_in": "r²SCAN", "starting_structure": "a calculated one from the Alexandria database"}, "ground_state": {"method": "r²SCAN", "program": "our DFT code", "energy_above_hull_meV_per_atom": 20, "magnetic_order": "antiferromagnetic"}, "run_times": {"this_property": ["Our DFT code, r²SCAN single point with Bader charges (16 atoms, 480 k-points, spin-polarised): 51 s on 16 vCPUs (AMD EPYC)."]}}